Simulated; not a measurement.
{"formula": "MnFe2Sn3", "space_group": "Cmmm", "property": "electric field gradients and quadrupole couplings", "method": {"name": "r²SCAN", "program": "dft", "known_error": "In our tests on 74 crystals, none a known magnet or with a U, 83 quadrupole couplings lay typically 10% from the measured ones, but small ones can be far off, and in four salts with nearly degenerate d orbitals Fe's Mössbauer splittings were mostly 1.6 to 3 times too large."}, "notes": ["The gradients are for atoms at rest. Vzz is the tensor's principal value of largest size. A coupling is the size of eQVzz/h, for the isotope's tabulated quadrupole moment Q (Stone, IAEA, INDC(NDS)-0833, 2021). A site's number counts its element's sites in the structure's order.", "Spin–orbit coupling is left out, which can move the gradients at and beside Sn. In our tests it moved some heavy elements' by next to nothing, and Bi's in Bi₂Se₃ by over half.", "The gradients are those of the magnetic state, whose order, uneven filling of the orbitals or slight distortion can give a site a gradient or an asymmetry that the structure's symmetry forbids. Where it makes a site's atoms differ, the largest is given. An NQR line leaves out the hyperfine field of that order, which would split it.", "The remaining notes are on the crystal's structure and ground state.", "r²SCAN puts the magnetic metals Cr, Fe and Co too low in energy beside many of their compounds, so one that has been made can seem unstable, most of all where that element is among its competing phases. r²SCAN puts grey tin, the reference for Sn, about 0.1 eV per atom too far below white tin, the metal (against the real difference in Mehl et al., arXiv:2010.07168). So a metal's formation energy can be about 0.1 eV too high for each Sn atom, as our fit to measured intermetallics also finds, with a wide scatter. That changes its energy above the hull only where elemental Sn is a competing phase.", "r²SCAN can give a metal moments that are too large, or that the real one lacks, and can choose the wrong order."], "caution": "Some of these results are doubtful; see the notes after them.", "values": {"sites": {"Mn": {"Vzz_1e21_V_per_m2": 5.63, "asymmetry": 0.77, "Vzz_axis": "along c", "isotope": "55Mn", "quadrupole_coupling_size_MHz": 44.9, "highest_NQR_line_MHz": 12.3}, "Fe": {"Vzz_1e21_V_per_m2": -5.92, "asymmetry": 0.42}, "Sn1": {"Vzz_1e21_V_per_m2": 41.6, "asymmetry": 0.17}, "Sn2": {"Vzz_1e21_V_per_m2": -21.5, "asymmetry": 0.09}}}, "structure": {"cell": {"a": 5.326, "b": 9.321, "c": 4.519}, "sites": [["Mn", "2a", 0, 0, 0], ["Fe", "4e", 0.25, 0.25, 0], ["Sn", "2b", 0.5, 0, 0], ["Sn", "4j", 0, 0.1681, 0.5]], "relaxed_in": "r²SCAN", "starting_structure": "a calculated one from the Open Quantum Materials Database"}, "ground_state": {"method": "r²SCAN", "program": "dft", "energy_above_hull_meV_per_atom": 40, "magnetic_order": "ferromagnetic"}, "notes_on_the_results": {"notes": ["By Löwdin's projections, Mn's d orbitals hold 5.82 electrons, and dxy + dx²−y² − (dxz + dyz)/2 − dz² is +0.15, with z along the axis of Vzz. These counts move charge from anions to cations, so they compare only between sites with like neighbours, and to about 0.03 electron. A positive imbalance makes Vzz more positive, but uneven p orbitals, which aren't counted, often outweigh it.", "At Fe, Sn1 and Sn2, a coarser mesh of k-points may change the gradient by up to a quarter, or by 0.04 × 10²¹ V/m² where it is small."]}, "run_times": {"this_property": ["r²SCAN single point with electric field gradients, 2 runs (6 atoms, spin-polarised): 42 s (1,728 k-points) and 80 s (3,840 k-points) on 16 vCPUs (AMD EPYC).", "r²SCAN single point (6 atoms, 768 k-points, spin-polarised): 85 s on 4 vCPUs (AMD EPYC).", "Together these used 38 vCPU-minutes."]}}